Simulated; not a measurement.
{"material": "amorphous Si₉₃Mg₇ oxynitride with 40% N", "family": "silicate glasses and oxynitrides", "design": {"base": "Si", "second": "Mg", "second_percent": 7, "third": null, "third_percent": 0, "fourth": null, "fourth_percent": 0, "nitrogen": 40}, "nominal_atomic_percent": {"Mg": 2.68, "N": 24.66, "O": 37.0, "Si": 35.65}, "method": "One cell of this glass, which learned potentials quenched from the melt and DFT then relaxed. One cell's values scatter about the glass's. Springs kept the hot anions from pairing. So fast a quench leaves more disorder than a real glass has, and the composition may really crystallise or unmix. VASP then calculated the cells in r²SCAN+rVV10 at one k-point, without spin. A cell counts as relaxed if no force is over 0.15 eV/Å. A learned potential proposes how the ions follow a strain or a field, and directions in which it slides are pinned. That can leave one cell's modulus a fifth too high. The moduli are Voigt's averages, an upper bound. Neighbours are counted within 1.32 times the cation's usual distance to its three nearest anions, and their means are over the cations. The mean bond length averages each kind of bond's median. The formation energy is from the elements' crystals and molecules, whose runs had their own cutoff and k-meshes, with no correction. The electrons' responses are plain r²SCAN's. The spectrum is of independent electrons on a finer mesh, with the empty bands raised by HSE06's shift. Tauc's line is fitted where α is 30,000 to 200,000 per cm, and no gap is given where it ends well below the cells' lowest transitions. The index is at 633 nm, from ε∞ in a finite field, with that spectrum's dispersion.", "check_against_measurements": {"summary": "Against measurements on dense films and bulk glasses of oxides and oxynitrides, this method's mean error, and its root-mean-square error in a change, were: density 1% low and 5% (45 cases); Young's modulus 18% low and 21% (29 cases); index 1% high and 3% (34 cases); dielectric constant κ 3% low and 37% (76 cases); Tauc gap 13% low and 23% (31 cases, and 1 with no value). Over amorphous materials of all sorts, they were 1% high and 2% for 50 bond lengths, and 1% high and 13% for 53 coordination numbers. No formation energy or thermal conductivity was compared.", "properties": {"density": {"bar": "met", "least_change_taken_as_resolved": "12%"}, "Young's modulus": {"bar": "missed, with an error in a change of 21% (23% among films), against a bar of 11% and 64% for predicting no change", "least_change_taken_as_resolved": "26%"}, "refractive index": {"bar": "missed, with an error in a change of 4.1% among films, against a bar of 3.5% and 19% for predicting no change", "least_change_taken_as_resolved": "7%"}, "dielectric constant κ": {"bar": "missed, with an error in a change of 37% (45% among films), against a bar of 15% and 90% for predicting no change", "least_change_taken_as_resolved": "57%"}, "Tauc gap": {"bar": "missed, with an error in a change of 23%, against a bar of 9% and 39% for predicting no change", "least_change_taken_as_resolved": "26%"}, "mean bond length": {"bar": "missed, with an error in a change of 2.7% among films, against a bar of 2% and 22% for predicting no change", "least_change_taken_as_resolved": "4%"}, "mean coordination number": {"bar": "missed, with an error in a change of 13% (15% among films), against a bar of 10% and 69% for predicting no change", "least_change_taken_as_resolved": "17%"}}}, "atoms_in_the_cell": {"Mg": 3, "N": 26, "O": 38, "Si": 37}, "density_g_per_cm3": 2.526, "youngs_modulus_gpa": 104.447, "mean_coordination": 3.975, "mean_bond_length_angstrom": 1.712, "formation_energy_ev_per_atom": -2.076, "bulk_modulus_gpa": 68.235, "shear_modulus_gpa": 41.95, "failures": [], "structure_from_the_learned_potential": {"cubic_cell_side_angstrom": 11.129, "positions_angstrom": {"Mg": [[4.575, 8.698, 2.016], [7.584, 6.043, 10.383], [5.278, 9.027, 4.909]], "N": [[8.722, 3.332, 6.31], [6.314, 1.523, 4.521], [9.7, 9.512, 3.413], [10.667, 4.879, 1.521], [10.941, 3.511, 9.164], [8.15, 10.783, 5.366], [3.815, 2.007, 5.905], [5.738, 4.112, 5.32], [3.91, 2.395, 3.54], [0.643, 8.26, 7.957], [9.099, 7.292, 0.129], [4.424, 5.636, 7.172], [3.241, 7.335, 9.072], [4.564, 3.116, 8.489], [1.829, 2.958, 7.357], [5.568, 10.409, 6.415], [7.931, 5.119, 0.993], [9.943, 6.732, 2.854], [10.654, 9.725, 0.715], [7.704, 9.766, 0.376], [1.842, 8.744, 10.442], [5.946, 3.212, 2.108], [8.225, 7.988, 4.678], [10.548, 9.918, 6.727], [6.675, 9.683, 3.149], [5.708, 7.046, 5.247]], "O": [[6.277, 10.395, 9.198], [9.502, 0.959, 7.407], [3.821, 9.984, 8.724], [1.51, 5.843, 3.149], [9.183, 5.015, 9.54], [1.898, 9.006, 5.557], [0.362, 10.689, 9.372], [0.96, 2.575, 1.001], [1.868, 0.057, 0.435], [3.568, 2.088, 0.891], [5.635, 10.913, 0.911], [0.675, 6.098, 9.395], [4.812, 8.893, 10.904], [8.129, 5.52, 5.543], [3.788, 7.027, 2.203], [7.982, 3.442, 3.328], [7.708, 0.924, 2.206], [5.536, 8.182, 8.03], [10.397, 5.387, 7.145], [6.897, 5.824, 3.252], [3.474, 4.495, 1.92], [1.312, 2.416, 4.226], [9.467, 9.185, 9.402], [9.551, 2.757, 0.253], [10.445, 0.993, 5.007], [1.217, 9.274, 2.982], [2.017, 1.934, 9.885], [10.274, 2.628, 2.841], [5.583, 5.829, 9.353], [10.891, 7.632, 5.226], [3.6, 5.441, 4.44], [2.342, 0.152, 4.456], [6.973, 1.501, 7.083], [0.227, 0.424, 2.626], [8.332, 2.543, 9.073], [3.805, 9.321, 3.693], [6.87, 4.476, 7.707], [10.606, 4.768, 4.547]], "Si": [[0.008, 1.597, 3.707], [3.128, 5.777, 2.885], [9.67, 0.059, 6.052], [6.151, 10.003, 10.752], [4.225, 3.073, 2.031], [0.878, 10.114, 10.833], [4.66, 6.851, 8.328], [10.71, 9.595, 8.419], [10.663, 5.165, 8.732], [3.456, 2.712, 7.368], [3.473, 8.855, 9.87], [11.088, 5.486, 3.089], [8.402, 2.121, 7.506], [2.319, 9.697, 4.127], [9.227, 8.945, 11.059], [7.224, 4.191, 6.155], [9.679, 4.702, 5.841], [5.024, 2.607, 4.83], [2.117, 1.67, 0.357], [4.794, 5.657, 5.493], [5.309, 9.838, 7.961], [7.178, 6.689, 4.587], [10.642, 3.21, 1.387], [1.209, 2.731, 8.799], [8.083, 9.613, 4.099], [9.332, 6.092, 1.303], [9.408, 3.365, 9.918], [6.68, 0.435, 5.85], [10.978, 10.006, 2.403], [2.735, 1.71, 4.545], [7.019, 2.14, 3.055], [7.153, 4.501, 2.317], [7.029, 10.623, 1.791], [0.497, 8.639, 6.281], [1.534, 7.494, 9.182], [5.313, 4.539, 8.23], [9.803, 7.897, 4.029]]}}, "structure_relaxed_by_dft": {"cubic_cell_side_angstrom": 11.107, "positions_angstrom": {"Mg": [[4.586, 8.697, 2.011], [7.546, 6.046, 10.361], [5.271, 9.009, 4.896]], "N": [[8.715, 3.324, 6.301], [6.307, 1.518, 4.506], [9.685, 9.501, 3.417], [10.638, 4.865, 1.51], [10.893, 3.489, 9.135], [8.132, 10.763, 5.373], [3.804, 2.005, 5.898], [5.729, 4.103, 5.299], [3.899, 2.372, 3.524], [0.652, 8.238, 7.95], [9.064, 7.287, 0.126], [4.417, 5.62, 7.158], [3.24, 7.313, 9.062], [4.545, 3.107, 8.492], [1.818, 2.986, 7.335], [5.543, 10.395, 6.398], [7.918, 5.093, 0.978], [9.925, 6.726, 2.839], [10.628, 9.711, 0.715], [7.685, 9.754, 0.377], [1.837, 8.72, 10.43], [5.939, 3.197, 2.108], [8.214, 7.972, 4.676], [10.544, 9.895, 6.708], [6.658, 9.663, 3.154], [5.694, 7.034, 5.233]], "O": [[6.253, 10.397, 9.181], [9.483, 0.952, 7.416], [3.799, 9.967, 8.708], [1.511, 5.846, 3.119], [9.153, 5.014, 9.532], [1.919, 8.967, 5.551], [0.374, 10.672, 9.349], [0.974, 2.571, 1.007], [1.877, 0.049, 0.446], [3.574, 2.083, 0.868], [5.616, 10.897, 0.922], [0.673, 6.071, 9.392], [4.804, 8.881, 10.887], [8.117, 5.507, 5.525], [3.789, 7.025, 2.18], [7.977, 3.437, 3.325], [7.716, 0.914, 2.209], [5.524, 8.176, 8.015], [10.375, 5.389, 7.132], [6.891, 5.818, 3.235], [3.473, 4.484, 1.909], [1.309, 2.427, 4.224], [9.444, 9.178, 9.376], [9.531, 2.725, 0.258], [10.426, 0.994, 5.007], [1.215, 9.25, 2.98], [1.993, 1.911, 9.855], [10.25, 2.62, 2.836], [5.59, 5.82, 9.336], [10.882, 7.605, 5.21], [3.591, 5.436, 4.418], [2.307, 0.152, 4.458], [6.95, 1.513, 7.064], [0.237, 0.429, 2.622], [8.289, 2.541, 9.067], [3.804, 9.318, 3.679], [6.854, 4.455, 7.683], [10.598, 4.769, 4.534]], "Si": [[0.01, 1.598, 3.706], [3.126, 5.773, 2.863], [9.652, 0.057, 6.051], [6.139, 9.994, 10.733], [4.223, 3.059, 2.02], [0.877, 10.092, 10.816], [4.655, 6.838, 8.308], [10.694, 9.576, 8.399], [10.631, 5.151, 8.719], [3.445, 2.714, 7.361], [3.462, 8.835, 9.855], [11.069, 5.481, 3.071], [8.381, 2.116, 7.504], [2.317, 9.676, 4.123], [9.207, 8.935, 11.034], [7.213, 4.17, 6.131], [9.666, 4.695, 5.826], [5.012, 2.599, 4.815], [2.12, 1.66, 0.349], [4.783, 5.644, 5.476], [5.288, 9.831, 7.944], [7.163, 6.681, 4.574], [10.626, 3.198, 1.382], [1.186, 2.711, 8.768], [8.07, 9.597, 4.103], [9.309, 6.083, 1.292], [9.367, 3.361, 9.913], [6.659, 0.438, 5.838], [10.957, 9.989, 2.4], [2.725, 1.707, 4.543], [7.017, 2.131, 3.051], [7.142, 4.486, 2.304], [7.018, 10.598, 1.797], [0.509, 8.606, 6.275], [1.536, 7.465, 9.179], [5.3, 4.522, 8.22], [9.788, 7.882, 4.023]]}}, "run_times": ["melt and quench on the learned potential PET-MAD-S 1.6 (with VASP's single points, to correct its pressure), 6 runs (97 to 104 atoms): 5,068 to 9,355 s each on 4 vCPUs (AMD EPYC).", "r²SCAN+rVV10 relaxation in VASP, 6 runs (97 to 104 atoms): 272 to 1,177 s each on 16 vCPUs (AMD EPYC, Intel Xeon).", "r²SCAN response to a field in VASP, 4 runs (97 to 104 atoms): 1,063 to 1,757 s each on 16 vCPUs (AMD EPYC, Intel Xeon).", "r²SCAN+rVV10 force constants in VASP, 4 runs (97 to 104 atoms): 483 to 791 s each on 16 vCPUs (AMD EPYC, Intel Xeon).", "r²SCAN+rVV10 elastic constants in VASP, 6 runs (97 to 104 atoms): 592 to 1,017 s each on 16 vCPUs (AMD EPYC, Intel Xeon).", "HSE06 levels in VASP, 4 runs (97 to 104 atoms): 102 to 147 s each on 16 vCPUs (AMD EPYC, Intel Xeon).", "r²SCAN optical spectrum in VASP, 4 runs (97 to 104 atoms): 336 to 569 s each on 16 vCPUs (AMD EPYC, Intel Xeon)."]}